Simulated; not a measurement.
{"formula": "In2Ga5Sn2", "space_group": "C2/m", "property": "Bader charges", "method": {"name": "r²SCAN, with Bader's analysis of the density", "program": "our DFT code", "known_error": "In our tests on over 100 crystals, our DFT code's and VASP's mean charges of an element differed by 0.01 e in the median, and by about 0.3 e at most, in perchlorates, where our DFT code's match a calculation with all the electrons."}, "notes": ["Sites are numbered by element in the order of the structure's list, and are given only where an element's atoms differ by 0.05 e or more.", "A Bader charge is not an oxidation state: in a salt it's usually smaller, and in an alloy it also counts how the atoms share the space.", "Our own script averages the atoms' charges, and gives any maximum of the density on a bond between two like atoms of a non-metal or metalloid to those atoms.", "Electrons between the atoms, as in an electride, count as an atom's unless the density has a maximum there.", "The values leave out spin–orbit coupling.", "The remaining notes are on the crystal's structure and ground state.", "r²SCAN puts grey tin, the reference for Sn, about 0.1 eV per atom too far below white tin, the metal (against the real difference in Mehl et al., arXiv:2010.07168). So a metal's formation energy can be about 0.1 eV too high for each Sn atom, as our fit to measured intermetallics also finds, with a wide scatter. That changes its energy above the hull only where elemental Sn is a competing phase."], "structure": {"cell": {"a": 15.873, "b": 6.663, "c": 9.415, "beta": 126.43}, "sites": [["In", "4i", 0.1465, 0, 0.6183], ["In", "4i", 0.3899, 0, 0.9592], ["Ga", "4e", 0.25, 0.25, 0], ["Ga", "8j", 0.0414, 0.1993, 0.7576], ["Ga", "8j", 0.1509, 0.3009, 0.3644], ["Sn", "2a", 0, 0, 0], ["Sn", "2d", 0, 0.5, 0.5], ["Sn", "4i", 0.2482, 0, 0.271]], "relaxed_in": "r²SCAN", "starting_structure": "a calculated one from the Alexandria database"}, "values": {"mean_charges_e": {"In": 0.21, "Ga": -0.1, "Sn": 0.03}, "charges_of_unlike_sites_e": {"In1": 0.26, "In2": 0.17, "Ga1": -0.07, "Ga2": -0.13, "Ga3": -0.08, "Sn1": 0.11, "Sn2": 0.07, "Sn3": -0.03}, "mean_basin_volumes_Å3": {"In": 23.8, "Ga": 19.9, "Sn": 26.5}}, "ground_state": {"method": "r²SCAN", "program": "our DFT code", "energy_above_hull_meV_per_atom": 108, "magnetic_order": "none"}, "run_times": {"this_property": ["Our DFT code, r²SCAN single point with Bader charges (18 atoms, 256 k-points): 25 s on 16 vCPUs (AMD EPYC)."]}}